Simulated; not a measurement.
{"formula": "FeBr2", "space_group": "C2/m", "property": "relaxed structure and ground state", "method": {"name": "r²SCAN+U+rVV10 (U = 2.5 eV on Fe)", "program": "dft", "in_general": "The crystal is relaxed with density functional theory in a plane-wave PAW code, using r²SCAN+U+rVV10, with spin. That is r²SCAN, a meta-GGA functional, with the nonlocal rVV10 term for dispersion forces and Dudarev's U of 1.4 eV on Ti, 1 eV on V, 1 eV on Cr, 1.7 eV on Mn, 2.5 eV on Fe, 2.3 eV on Co, 2.4 eV on Ni, 2.7 eV on Mo and 3 eV on W. DFT starts from a learned potential's guess (PET-MAD or PET-OMat) where that lies near the starting structure, and from the starting structure too where the guess goes far. A few collinear magnetic orders are tried wherever a moment survives, and the relaxation keeps the starting symmetry unless such an order, or an order of the orbitals, lowers it. All this is at 0 K, for perfectly ordered crystals, without zero-point energy or spin–orbit coupling. Each U acts on the metal's d orbitals, made orthogonal to its neighbours' orbitals. Shinagawa et al. fitted the values to oxides' enthalpies and cathodes' voltages (2026, arXiv:2611.35542), and we refitted V's and Fe's to measured enthalpies, since theirs act on other orbitals and are too strong on these. With a U the d electrons can settle in several states. So where a magnetic ion's electrons have a choice of orbitals, or a magnet has little or no gap, the DFT code searches for the lowest state within the cell. Where its orbitals have less symmetry than the crystal, the atoms are free to follow. Bonding puts some charge into orbitals that are formally empty, most often under 0.4 of an electron for each orbital and spin, but up to about 0.75 in those that point at the anions around trivalent or tetravalent Mn or Ni. So a d shell's printed occupations add up to more than its ion's count, by about 0.3 for a divalent ion in an oxide, 1 for a trivalent one, 2 for a tetravalent one, and 2 to 4.5 where it is formally empty.", "caveats": ["The reference energies of O₂, F₂, Cl₂ and each metal with a U, and most values of U, were fitted to measured formation enthalpies, which may have included this crystal's.", "Iron's U was chosen here to suit measured enthalpies, one measured voltage and the measured band gap of Fe₂O₃."]}, "caution": "Some of these results are doubtful; see the notes after them.", "values": {"volume_Å3_per_atom": 25.5, "density_g_per_cm3": 4.68, "formation_energy_eV_per_atom": -0.839, "band_gap_eV": 2.56, "least_direct_gap_eV": 2.7, "magnetic_order": "antiferromagnetic", "net_spin_moment_μB_per_formula_unit": 0.0, "largest_atomic_spin_moment_μB": 3.64}, "structure": {"cell": {"a": 6.597, "b": 3.729, "c": 6.22, "beta": 90.11}, "sites": [["Fe", "2a", 0, 0, 0], ["Br", "4i", 0.3339, 0, 0.7597]], "relaxed_in": "r²SCAN+U+rVV10 (U = 2.5 eV on Fe)", "starting_structure": "a measured one from the Crystallography Open Database", "before_relaxation": {"space_group": "P-3m1", "cell": {"a": 3.776, "c": 6.227}, "sites": [["Fe", "1a", 0, 0, 0], ["Br", "2d", "1/3", "2/3", 0.2381]]}}, "measured": ["Measured at an unlisted temperature, in space group P-3m1: a = 3.776 Å and c = 6.227 Å (Zeitschrift für Kristallographie - New Crystal Structures 216, 510, 2001; COD 8101148). The relaxed volume is 0.5% smaller. The relaxed crystal is less symmetric than the measured one: its cell's shape differs by strains of up to 1.1%, and its atoms are displaced by up to 0.01 Å."], "notes_on_the_results": {"notes": ["Relaxed FeBr₂: space group C2/m, 3 atoms in the primitive cell, 25.50 Å³ per atom, 4.68 g/cm³", "The crystal began in space group P-3m1 with 3 atoms in the primitive cell, and lost some of that symmetry.", "Neighbours: Fe has 6 Br (4 at 2.63 and 2 at 2.66 Å) [FeBr₆ octahedron]. Br has 3 Fe (2 at 2.63 and 1 at 2.66 Å). The shortest Fe–Fe distance is 3.73 Å.", "The strongest bonds, judged by their lengths, form layers, and the shortest contact between those is Br–Br at 3.89 Å.", "DFT ends in this structure both from the starting structure and from a learned potential's guess.", "Formation energy: −0.839 eV per atom, from Fe's fitted energy and solid Br₂ (space group Cmce).", "Magnetism: antiferromagnetic, with no net moment. Spins are parallel out to 3.79 Å, and opposed in all of the Fe–Fe pairs at 6.22 Å and in none at 6.49 Å. The spins form alternating (001) layers, 6.2 Å apart. The moments within atomic spheres, whose radii are about 0.4 of each atom's shortest bond and so grow with it, are Fe ±3.64, Br ±0.09 μB.", "This is the lowest state found from nine collinear starts. On the structure relaxed from parallel spins, rougher runs with fewer k-points give the states these energies in meV per Fe, by the share of Fe–Fe pairs that are opposed: this order (none at 3.73 Å, none at 3.79 Å, all at 6.23 Å and none at 6.60 Å), −1.4; all at 3.73 Å, half at 3.79 Å, all at 6.23 Å and none at 6.60 Å, −0.4; all at 3.73 Å, half at 3.79 Å, none at 6.23 Å and none at 6.60 Å, −0.2; parallel, 0. With each relaxed and with the full k-points, this state lies 1.4 meV per Fe below parallel spins. The list leaves out further states, from +0.4 up.", "Occupations of the d shells' natural orbitals, out of 1 for each spin, with U = 2.5 eV on Fe: Fe, majority 1.00 × 5 and minority 0.99, 0.15, 0.11, 0.02 × 2.", "These electrons may settle in several states, and this is the lowest that a search found in this cell. Their orbitals have less symmetry than the starting structure, and the atoms were free to follow. A run that starts from free atoms' orbitals, with high parallel spins, ends instead in a metal. That lies 217 meV per atom above the lowest state that a search of the orbitals finds, with both on a starting guess that a learned potential had relaxed and DFT hadn't.", "Band gap (r²SCAN+U+rVV10): 2.56 eV, indirect. The least direct gap is 2.70 eV. That is in the zone of the magnetic cell, which is twice as large as the crystal's primitive cell and folds its bands."]}, "run_times": {"this_calculation": ["r²SCAN+U+rVV10 single point, 32 runs: from 4 s (3 atoms, 108 k-points, spin-polarised, light settings) to 33 s (3 atoms, 144 k-points, spin-polarised) on 4 vCPUs, summing to 7.5 min.", "r²SCAN+U+rVV10 search for the lowest filling of the orbitals, 5 runs (spin-polarised, light settings): from 5 s (6 atoms, 16 k-points) to 45 s (3 atoms, 36 k-points) on 4 vCPUs, summing to 2.0 min.", "r²SCAN+U+rVV10 relaxation, 5 runs (3 atoms, spin-polarised): from 21 s (108 k-points, 4 steps) to 94 s (144 k-points, 14 steps) on 4 vCPUs, summing to 4.5 min.", "r²SCAN+U+rVV10 relaxation, 3 runs (spin-polarised): from 11 s (3 atoms, 480 k-points, 2 steps) to 81 s (6 atoms, 240 k-points, 10 steps) on 16 vCPUs (AMD EPYC), summing to 1.7 min.", "r²SCAN+U+rVV10 single point with band energies, 3 runs (6 atoms, 240 k-points, spin-polarised): from 7 s (bands at 11 k-points) to 24 s (bands at 40 k-points) on 16 vCPUs, summing to 46 s.", "Together these used 96 vCPU-minutes."]}}